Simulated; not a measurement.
{"formula": "BaPbO3", "space_group": "Imma", "property": "electric field gradients and quadrupole couplings", "method": {"name": "r²SCAN", "program": "dft", "known_error": "In our tests on 74 crystals, 83 quadrupole couplings of various elements lay typically 10% from the measured ones, and within 25% four times in five, though small ones can be far off."}, "notes": ["The gradients are for atoms at rest. Vzz is the tensor's principal value of largest size. A coupling is the size of eQVzz/h, for the isotope's tabulated quadrupole moment Q (Stone, IAEA, INDC(NDS)-0833, 2021). A site's number counts its element's sites in the structure's order.", "Spin–orbit coupling is left out, which can move the gradients at and beside Pb. In our tests it moved some heavy elements' by next to nothing, and Bi's in Bi₂Se₃ by over half.", "We haven't compared a gradient at Pb with measurement, so the known error doesn't cover it."], "caution": "Some of these results are doubtful; see the notes after them.", "structure": {"cell": {"a": 6.046, "b": 8.536, "c": 6.118}, "sites": [["Ba", "4e", 0, 0.25, 0.4953], ["Pb", "4a", 0, 0, 0], ["O", "4e", 0, 0.25, 0.9352], ["O", "8g", 0.25, 0.0361, 0.25]], "relaxed_in": "r²SCAN", "starting_structure": "a calculated one from the Materials Project"}, "values": {"sites": {"Ba": {"Vzz_1e21_V_per_m2": -5.16, "asymmetry": 0.64, "isotope": "137Ba", "quadrupole_coupling_size_MHz": 29.4, "highest_NQR_line_MHz": 15.7}, "Pb": {"Vzz_1e21_V_per_m2": -1.74, "asymmetry": 0.98}, "O1": {"Vzz_1e21_V_per_m2": 12.5, "asymmetry": 0.09, "Vzz_axis": "along b (towards a neighbouring Pb)", "isotope": "17O", "quadrupole_coupling_size_MHz": 7.75, "highest_NQR_line_MHz": 2.32}, "O2": {"Vzz_1e21_V_per_m2": 12.7, "asymmetry": 0.09, "Vzz_axis": "towards a neighbouring Pb", "isotope": "17O", "quadrupole_coupling_size_MHz": 7.87, "highest_NQR_line_MHz": 2.36}}}, "ground_state": {"method": "r²SCAN", "program": "dft", "energy_above_hull_meV_per_atom": 0, "magnetic_order": "none"}, "notes_on_the_results": {"notes": ["By Löwdin's projections, O1's p orbital along the axis of Vzz holds 1.45 electrons, and the two across it 1.77 each on average; O2's p orbital along the axis of Vzz holds 1.45 electrons, and the two across it 1.77 each on average. These counts move charge from anions to cations, so they compare only between sites with like neighbours, and to about 0.03 electron. In our tests such counts followed large changes of a gradient, but not always those of about 10%.", "Where the asymmetry is near 1, Vzz's sign and axis say little.", "The remaining notes are on the crystal's structure and ground state.", "The crystal's relaxation began in space group C2/m with 10 atoms in the primitive cell, and ended within 0.03 Å of the higher symmetry of space group Imma.", "In r²SCAN, a gap as narrow as this crystal's is often half the real one, or less."]}, "run_times": {"this_property": ["r²SCAN single point with electric field gradients (10 atoms, 6×6×6 k-mesh): 11 s on 4 vCPUs (AMD EPYC).", "r²SCAN single point (10 atoms, 6×6×6 k-mesh): 17 s on 4 vCPUs (AMD EPYC).", "Together these used 1.9 vCPU-minutes."]}}